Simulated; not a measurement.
{"formula": "NbTe2", "space_group": "C2/m", "property": "phonon-limited electrical resistivity", "method": {"name": "Harmonic phonons and their coupling to the electrons by linear response in PBEsol, with spin–orbit coupling, and then the Boltzmann equation, whose result our own script scales to the converged plasma energy", "program": "dft", "known_error": "In our tests on 16 heavy metals it gave 0.6 to 1.3 times the measured resistivities, and typically 0.85 times."}, "notes": ["The mesh of phonons stands for a supercell 12 Å wide. The electrons' smearing of 0.4 eV, with which the phonons were calculated, can hide a weak charge-density wave. For the sums over the Fermi surface, the phonons and their coupling were interpolated onto a much denser mesh.", "The resistivity that is given without an axis is the inverse of the conductivity's mean over directions, the mean free path is a mean too, and the plasma energy a root mean square.", "In our tests on 19 superconductors, which were without spin–orbit coupling, λ in PBEsol missed the value inferred from experiment by a factor of 1.4 on average.", "It's in PBEsol since we don't run r²SCAN's linear response with spin–orbit coupling."], "caution": "Some of these results are doubtful; see the notes after them.", "structure": {"cell": {"a": 14.75, "b": 3.677, "c": 9.444, "beta": 110.59}, "sites": [["Nb", "2a", 0, 0, 0], ["Nb", "4i", 0.362, 0, 0.7106], ["Te", "4i", 0.004, 0, 0.3067], ["Te", "4i", 0.2956, 0, 0.381], ["Te", "4i", 0.3516, 0, 0.9874]], "relaxed_in": "r²SCAN+rVV10", "starting_structure": "a measured one from the Crystallography Open Database"}, "values": {"resistivity_300K_microohm_cm": 97, "principal_resistivity_300K_microohm_cm": [51, 130, 290], "directions_of_principal_resistivity": ["along b", "at 9° to c", "at 11° to a"], "resistivity_rise_300K_percent_per_K": 0.35, "resistivity_77K_microohm_cm": 19, "resistivity_of_8nm_wire_along_best_of_three_axes_300K_microohm_cm": 70, "current_weighted_mean_free_path_300K_nm": 4.6, "drude_lifetime_300K_fs": 12, "electronic_thermal_conductivity_by_wiedemann_franz_300K_W_per_m_K": 7.5, "plasma_energy_eV": 2.1, "principal_plasma_energy_eV": [1.2, 1.7, 2.9], "directions_of_principal_plasma_energy": ["at 10° to a", "at 10° to c", "along b"], "root_mean_square_fermi_speed_1e6_m_per_s": 0.34, "states_of_both_spins_at_fermi_level_per_eV_per_atom": 0.36, "electron_phonon_coupling_lambda": 0.35, "transport_electron_phonon_coupling": 0.37, "phonon_energy_below_which_half_of_the_transport_coupling_lies_meV": 10, "phonon_energy_below_which_half_of_the_resistivity_at_77K_lies_meV": 8.6}, "measured": ["Measured: resistivity 130 μΩ cm (single crystal, 300 K)."], "ground_state": {"method": "r²SCAN+rVV10", "program": "dft", "energy_above_hull_meV_per_atom": 0, "magnetic_order": "none"}, "notes_on_the_results": {"notes": ["The values aren't for the structure given, but for the one to which it relaxes again in PBEsol without dispersion forces or spin–orbit coupling, where its volume is 4.8% smaller.", "In μΩ cm, the resistivity is 1207 times the transport coupling, λ_tr, over the square of the plasma energy in eV, times 0.97 for how fully 300 K excites the phonons, and times 0.97 for the rest: the current favours the states that scatter least, and the bands change within kT of the Fermi level. The rise with temperature and the value at 77 K are by Ziman's formula, which at 77 K lay 10 to 80% above the full Boltzmann equation in our tests.", "The wire is a square one along b, the best of three directions at right angles, whose walls scatter every electron diffusely. Wires in other directions may differ: in our two tests on cubic metals, they gave up to 7% more in NiAl, and about twice as much in ReO₃.", "The mean free path isn't scaled to the converged plasma energy, and its convergence with the mesh for the Fermi surface wasn't checked. With an eighth of the points on the mesh for the Fermi surface, the resistivity comes out 1% lower, and the wire's differs by 1%. The full mesh's density of states is within 3% of the converged one. The phonons' own mesh wasn't refined. At q = (0.5, 0.5, 0), q = (0.5, 0.5, −0.5), q = (1, 0, 0) and q = (1, 0, −0.5) in the reciprocal axes of the cell that is given, where a distortion would double the primitive cell, the phonons are merely interpolated, so an instability there could be missed."]}, "run_times": {"this_property": ["PBEsol single point (9 atoms, 36 k-points): 7 s on 4 vCPUs (Intel Xeon).", "PBEsol relaxation, 2 runs (9 atoms): 11 s (180 k-points, 8 steps) and 13 s (432 k-points, 6 steps) on 16 vCPUs (AMD EPYC).", "PBEsol+SOC DFPT electron–phonon coupling with its ground state, Boltzmann resistivity and Eliashberg equations (9 atoms, 270 k-points, 10-point q-mesh, 5,120-point fine k- and q-mesh): 3.4 h on 60 vCPUs (Intel Xeon).", "Together these used 203 vCPU-hours."]}}